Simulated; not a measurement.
{"property": "adsorption energy", "adsorbate": "Hf(NEtMe)4", "adsorbate_name": "tetrakis(ethylmethylamido)hafnium", "adsorbate_formula": "C12H32HfN4", "surface": "bare Ir(111)", "series": ["Adsorption of compounds of Hf on bare Ir(111), changing the ligands", "Adsorption of Hf(NEtMe)4 on the close-packed faces of bare metals, changing the metal"], "definition": "The energy of the slab with one adsorbate, less those of the relaxed clean slab and the free adsorbate, so that a negative one means binding. It has no zero-point, thermal or spin–orbit term.", "method": "Plane-wave PAW DFT, with a dipole correction and Gaussian smearing of 0.2 eV, extrapolated to none. r²SCAN+rVV10 relaxed the slabs at a cutoff of 570 eV with a shifted 2×2 mesh, and their energies are single points with a shifted 3×3 mesh. rev-vdW-DF2 and vdW-DF2 each relaxed the lowest structure and its references again, with no search of its own (so a looser form may be lower in it) and with the slab scaled to its own lattice, at 510 eV (570 for vdW-DF2). The free adsorbate is in a box, at Γ with 0.01 eV of smearing, relaxed from a conformer that the learned potential OrbMol chose. The DFT code's cutoffs are the middle of a smooth edge, and its single points have its search for lower electronic states. The slab's runs have no spin.", "slab": "The slab was cut from the bulk crystal, with 4 atomic layers. The lowest 2 are held at the bulk's places. Its pattern was then repeated in a wider cell. Its cell has 100 Ir, and one adsorbate on one side, which is 0.63 per nm².", "search": "The learned potential PET-MAD with D3 and another learned potential proposed poses from 240 starts and 48 further moves. DFT took a few steps in 11 trials, and went on to relax 3. The search was for the whole molecule, and didn't look for its reactions, whose products may lie much lower. DFT also started from the structure that was found for Zr(NEtMe)4 on the same slab, with its metal replaced. Starts were put in contact, so a barrier may lie between the gas and a structure here.", "known_errors": "Against 16 measured energies of NH₃ and small organic molecules on Cu, Ag, Au and Pt, r²SCAN+rVV10 failed our check. It missed them by 0.22 eV on average (31% of their mean), always binding too strongly, and changes between like cases by 0.22 eV (42%). The other methods' errors in the energies were 11% in rev-vdW-DF2, 34% in vdW-DF2 and 55% in RPBE (4 cases). None of those adsorbates had Hf. Against the RPA on its own structures, on Cu, Ru, Mo and TiN, r²SCAN+rVV10 bound molecules more strongly by 0.42 eV on average (44%, in 38 cases), and atoms and radicals by 0.45 eV (12%, in 17). rev-vdW-DF2 did so by 21% and 13%. In 70 random cases, two searches that were at least as thorough as this one differed by over 0.05 eV in five (by up to 1.2 eV, or about 50%), and in a sixth only one of them found a minimum with the molecule whole. So a lower structure is missed in a few per cent or more. In 25 cases, 1.3 to 2 times the area moved the energy by 0.02 eV on average (1%), and 0.19 at most. On ten metallic faces two more held layers moved CO's and O's energies by 0.06 eV on average (2%), and by 0.13 at most. ", "adsorption_energy_eV": {"r²SCAN+rVV10": -3.83, "rev-vdW-DF2": -3.14, "vdW-DF2": -1.85}, "agreement": "The 3 functionals agree on the sign. They span 1.98 eV, or 52% of r²SCAN+rVV10's value.", "log10_of_the_desorption_rate_per_s": {"about": "Only an estimate, which takes the binding energy for the barrier. Its prefactor of 1e16 per second is assumed, and could be off by two or three powers of ten. Each 0.1 eV of error in the energy is about another, and r²SCAN+rVV10 mostly binds too strongly, so the true rate is probably higher, and may lie outside the range. A reaction may come first.", "150 °C": {"r²SCAN+rVV10": -30, "range_over_the_functionals": [-30, -6]}, "300 °C": {"r²SCAN+rVV10": -18, "range_over_the_functionals": [-18, 0]}}, "in_r²SCAN+rVV10": {"geometry": {"about": "A bond here is a distance within 0.4 Å of the sum of two covalent radii, or 0.3 Å with H.", "binding": "Its Hf is bonded to 2 Ir of the surface; 2 of its N are each bonded to 1 Ir of the surface.", "bonds_to_the_surface": {"adsorbate Hf (which had bonds to 4 N) to surface Ir": {"ang": [2.86, 2.94], "bond_index_ICOBI": [0.39, 0.3]}, "adsorbate N (which had bonds to 2 C and 1 Hf) to surface Ir": {"ang": [2.13, 2.13], "bond_index_ICOBI": [0.49, 0.49]}}, "height_of_its_lowest_N_over_the_outermost_Ir_ang": 2.28, "its_most_changed_bonds_free_and_adsorbed_ang": {"Hf–N": [[2.038, 2.374], [2.047, 2.382], [2.032, 2.05], [2.05, 2.057]], "C–N": [[1.45, 1.477], [1.451, 1.475], [1.448, 1.467], [1.451, 1.469]], "C–H": [[1.103, 1.118], [1.103, 1.115], [1.1, 1.089], [1.104, 1.097]]}, "largest_move_in_the_slab_but_for_H_ang": {"Ir": 0.17}, "shortest_distance_to_its_periodic_images_ang": 4.83}, "parts_of_the_energy_eV": {"straining_the_slab": 0.36, "straining_the_adsorbate": 3.38, "between_its_periodic_images_without_the_slab": -0.01, "joining_the_two_in_those_shapes": -7.56}, "rVV10's_term_within_the_whole_eV": -1.7, "bader_charges_e": {"net_on_the_adsorbate's_atoms": 0.5, "at_its_closest_bonds_before_and_after": {"adsorbate Hf (which had bonds to 4 N)": [2.41, 2.36], "adsorbate N (which had bonds to 2 C and 1 Hf)": [-1.27, -1.1], "surface Ir": [-0.07, -0.34]}}, "dipole_of_the_free_adsorbate_debye": 0.35, "work_function_clean_and_covered_eV": [5.62, 4.13], "d_band_centre_of_the_clean_site_from_the_fermi_level_eV": {"Ir": -2.31}, "other_relaxed_structures": [{"binding": "Its Hf is bonded to 2 Ir of the surface; 2 of its N are each bonded to 1 Ir of the surface.", "closest_bonds": ["adsorbate Hf (which had bonds to 4 N) to surface Ir, 2.87 Å", "adsorbate Hf (which had bonds to 4 N) to surface Ir, 2.92 Å"], "energy_from_the_same_zero_eV": -3.76}], "structure": {"about": "In Å, from the slab's nearest atom, with z along the outward normal.", "cell_ang": [[13.555, 0.0, 0.0], [-6.777, 11.739, 0.0], [0.0, 0.0, 31.0]], "adsorbate": ["Hf 1.97 -1.23 2.41", "C -1.57 -0.66 4.08", "C -1.29 -0.68 2.59", "N -0.05 -0.02 2.13", "C -0.05 1.34 2.66", "H -0.71 -1.02 4.65", "H -1.84 0.34 4.44", "H -2.41 -1.32 4.29", "H -2.16 -0.21 2.08", "H -1.27 -1.72 2.23", "H 0.84 1.88 2.32", "H -0.94 1.90 2.31", "H -0.06 1.34 3.75", "C 2.08 2.00 5.29", "C 2.24 0.53 4.89", "N 2.77 0.28 3.54", "C 3.87 1.18 3.24", "H 1.54 2.57 4.53", "H 3.04 2.48 5.45", "H 1.52 2.06 6.22", "H 2.91 0.06 5.64", "H 1.27 0.03 4.99", "H 3.55 2.23 3.20", "H 4.29 0.96 2.26", "H 4.68 1.10 3.99", "C -0.78 -4.20 3.75", "C 0.63 -3.91 3.26", "N 1.22 -2.64 3.69", "C 1.34 -2.64 5.15", "H -1.49 -3.46 3.38", "H -0.85 -4.24 4.84", "H -1.10 -5.18 3.36", "H 1.29 -4.74 3.58", "H 0.63 -3.94 2.16", "H 2.07 -1.91 5.49", "H 1.67 -3.62 5.51", "H 0.39 -2.42 5.65", "C 4.29 -3.95 4.12", "C 4.07 -3.76 2.62", "N 4.05 -2.36 2.14", "C 5.23 -1.69 2.70", "H 4.02 -4.97 4.39", "H 3.68 -3.26 4.70", "H 5.34 -3.80 4.39", "H 3.14 -4.25 2.30", "H 4.89 -4.30 2.09", "H 6.15 -2.27 2.49", "H 5.13 -1.57 3.78", "H 5.37 -0.71 2.25"], "nearest_atoms_of_the_slab": ["Ir 0.00 0.00 0.00", "Ir 4.07 -2.34 0.01", "Ir -2.73 0.00 -0.17", "Ir 5.43 -4.71 -0.16", "Ir -1.36 -2.38 -0.17", "Ir 0.00 -4.70 -0.17", "Ir 5.43 0.02 -0.18", "Ir -1.36 2.37 -0.17", "Ir 2.69 -4.72 -0.18", "Ir 1.37 2.36 -0.17", "Ir 6.80 -2.35 -0.17", "Ir 4.07 2.36 -0.17", "Ir 1.35 -2.37 -0.14", "Ir 2.73 0.03 -0.14", "Ir -4.07 -2.35 -0.17", "Ir 4.07 -7.05 -0.16", "Ir 8.14 0.00 -0.16", "Ir 6.78 2.35 -0.16", "Ir 0.00 4.70 -0.16", "Ir -4.07 2.35 -0.16"]}}, "as_the_other_functionals_relaxed_it": {"rev-vdW-DF2": {"lattice_longer_by_percent": 0.6, "bond_from_its_Hf_to_Ir_ang": 2.88}, "vdW-DF2": {"lattice_longer_by_percent": 4.0, "bond_from_its_Hf_to_Ir_ang": 3.02}}, "orbital_levels_from_the_vacuum_eV": {"about": "An empty level within 1.2 eV of the vacuum is left out.", "r²SCAN+rVV10": {"free_adsorbate": {"highest_filled": -4.68}}}, "runs_below": "They are those on the slab with its adsorbate, and any that ran out of memory. The references' had like inputs, and are left out with their warnings. The first steps were stopped after six on purpose, which the DFT code can call a failure.", "run_times": ["relaxations with a learned potential, and not DFT (149 atoms): 55 s on one shared H100.", "search for poses with the learned potential PET-MAD-S 1.6.0 and D3 (149 atoms): 2,123 s on 16 vCPUs (AMD EPYC).", "run in the DFT code that needed more memory, 8 runs: 152 to 677 s each on 8 vCPUs (AMD EPYC, Intel Xeon).", "r²SCAN+rVV10 first steps from several poses in the DFT code, 3 runs (149 atoms): 1,045 to 2,090 s each on 16 vCPUs (AMD EPYC, Intel Xeon).", "r²SCAN+rVV10 relaxation, 3 runs (149 atoms): 767 to 1,094 s each on 16 vCPUs (AMD EPYC, Intel Xeon).", "r²SCAN+rVV10 single point, 2 runs (149 atoms): 759 to 765 s each on 32 vCPUs (AMD EPYC, Intel Xeon).", "rev-vdW-DF2 relaxation (149 atoms): 288 s on 16 vCPUs (AMD EPYC).", "rev-vdW-DF2 single point (149 atoms): 173 s on 32 vCPUs (Intel Xeon).", "vdW-DF2 relaxation (149 atoms): 911 s on 16 vCPUs (Intel Xeon).", "vdW-DF2 single point (149 atoms): 279 s on 32 vCPUs (Intel Xeon)."]}